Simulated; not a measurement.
{"formula": "Cu2B2Se3S", "space_group": "C2", "property": "effective masses", "method": {"name": "r²SCAN without spin–orbit coupling or phonons, as the bare bands' conductivity masses, averaged over each edge's carriers at 300 K", "program": "The DFT code and BoltzTraP2 26.3.1", "known_error": "In our tests against HSE06 with spin–orbit coupling, r²SCAN's mean masses were 8% off for the electrons of 12 semiconductors and 13% off for the holes of nine, which were mostly too light."}, "notes": ["A carrier's mass is the harmonic mean over directions.", "The distance to the next band is the least at one k-point, among the states within 0.1 eV of the edge.", "The remaining notes are on the crystal's structure and ground state.", "r²SCAN puts Cu's and Ag's filled d levels too high, so such a compound's gap is typically 0.6 to 1.1 eV too narrow, and can close."], "values": {"electron_mass_mₑ": 0.45, "electron_masses_by_direction_mₑ": {"along c": 0.37, "along b": 0.38, "normal to the bc plane": 0.72}, "electron_density_of_states_mass_mₑ": 0.46, "effective_density_of_conduction_states_at_300_K_per_cm3": 7.8e+18, "conduction_bottom_at": "Γ", "distance_to_the_next_conduction_band_eV": 0.91, "hole_mass_mₑ": 0.48, "hole_masses_by_direction_mₑ": {"at 20° from the normal to the ab plane": 0.24, "along b": 0.61, "at 20° from a": 2.7}, "hole_density_of_states_mass_mₑ": 0.67, "effective_density_of_valence_states_at_300_K_per_cm3": 1.4e+19, "valence_top_at": "Γ", "distance_to_the_next_valence_band_eV": 0.27}, "structure": {"cell": {"a": 10.737, "b": 5.263, "c": 5.166, "beta": 117.81}, "sites": [["Cu", "4c", 0.1166, 0, 0.8531], ["B", "4c", 0.1214, 0.4779, 0.3818], ["Se", "2a", 0, 0.6847, 0], ["Se", "4c", 0.2494, 0.233, 0.2929], ["S", "2b", 0, 0.29, 0.5]], "relaxed_in": "r²SCAN", "starting_structure": "a calculated one from the Open Quantum Materials Database"}, "ground_state": {"method": "r²SCAN", "program": "dft", "energy_above_hull_meV_per_atom": 43, "magnetic_order": "none"}, "run_times": {"this_property": ["r²SCAN single point with band energies (8 atoms, 72 k-points, bands at 121 k-points): 18 s on 4 vCPUs (AMD EPYC).", "r²SCAN single point with band energies, 4 runs (8 atoms, 72 k-points): from 9 s (bands at 320 k-points) to 12 s (bands at 296 k-points) on 16 vCPUs (AMD EPYC), summing to 42 s.", "BoltzTraP2, band interpolation and Boltzmann transport (8 atoms, 4 bands, 644 irreducible k-points): 10 s on 4 vCPUs (AMD EPYC).", "Together these used 13 vCPU-minutes."]}}